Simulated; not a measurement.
{"formula": "ZrTi12Sn3", "space_group": "Pmmm", "property": "altermagnetism and spin splitting", "method": {"name": "r²SCAN", "program": "dft", "known_error": "Its classing of a given order agreed with a second analysis for all 137 antiferromagnets in our tests, so it is as sure as the calculated order and structure."}, "notes": ["In the calculated order, spins are opposed in all of the Ti4–Ti4 pairs at 2.57 Å and in none of the Ti5–Ti5 pairs at 2.58 Å. An element's sites are numbered as they come in the structure. The real crystal's pattern can be another.", "The values leave out spin–orbit coupling.", "The remaining notes are on the crystal's structure and ground state.", "r²SCAN can give a metal moments that are too large, or that the real one lacks, and can choose the wrong order."], "caution": "The crystal's structure or ground state is in some doubt; see the notes after the results.", "structure": {"cell": {"a": 5.294, "b": 5.297, "c": 10.458}, "sites": [["Zr", "1a", 0, 0, 0], ["Ti", "2k", 0.2522, 0.5, 0], ["Ti", "2l", 0.2471, 0.5, 0.5], ["Ti", "2s", 0.5, 0, 0.1317], ["Ti", "2s", 0.5, 0, 0.3773], ["Ti", "4u", 0, 0.2569, 0.2467], ["Sn", "1c", 0, 0, 0.5], ["Sn", "2t", 0.5, 0.5, 0.2533]], "relaxed_in": "r²SCAN", "starting_structure": "a calculated one from the Alexandria database"}, "values": {"is_altermagnet": false, "largest_spin_moment_within_a_sphere_μB": 0.83}, "ground_state": {"method": "r²SCAN", "program": "dft", "energy_above_hull_meV_per_atom": 69, "magnetic_order": "antiferromagnetic", "kind_of_order_is_decided_in_this_method": false}, "notes_on_the_results": {"notes": ["It isn't an altermagnet, since a translation takes one spin's atoms to the other's, which makes the two spins' bands the same at every k-point. None of the orders that were searched is one.", "The remaining notes are on the crystal's structure and ground state.", "The magnetic order is undecided, since the lowest states are too close to rank with confidence."]}}